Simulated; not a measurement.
{"formula": "NdCdPO", "space_group": "R-3m", "property": "effective masses", "method": {"name": "r²SCAN without spin–orbit coupling or phonons, as the bare bands' conductivity masses, averaged over each edge's carriers at 300 K", "program": "Our DFT code and BoltzTraP2 26.3.1", "known_error": "We have no test with 4f electrons in the core, and in our tests against HSE06 with spin–orbit coupling, r²SCAN's mean masses were 8% off for the electrons of 12 semiconductors and 13% off for the holes of nine, which were mostly too light."}, "notes": ["A carrier's mass is the harmonic mean over directions.", "The distance to the next band is the least at one k-point, among the states within 0.1 eV of the edge.", "Real 4f levels, which are left out, can lie within the gap, and then take the place of a band edge.", "Coordinates of k are in the reciprocal axes of the conventional cell.", "The remaining notes are on the crystal's structure and ground state.", "Nd is calculated as trivalent, with its 4f electrons held in the core, so their moment and levels are left out. Its PAW file is pslibrary's, regenerated with an added f projector that was set by agreement with VASP.", "The gap in r²SCAN is typically 20 to 30% too narrow, by our tests."], "caution": "Some of these results are doubtful; see the notes after them.", "structure": {"cell": {"a": 4.137, "c": 31.893}, "sites": [["Nd", "6c", 0, 0, 0.1213], ["Cd", "6c", 0, 0, 0.3025], ["P", "6c", 0, 0, 0.392], ["O", "6c", 0, 0, 0.1939]], "relaxed_in": "r²SCAN", "starting_structure": "a calculated one, made by putting other elements into a structure from the Materials Project or the Crystallography Open Database and relaxing it with the learned potential PET-OMat"}, "values": {"electron_mass_mₑ": 0.83, "electron_masses_by_direction_mₑ": {"in the ab plane": 0.75, "along c": 1.1}, "electron_density_of_states_mass_mₑ": 2.8, "effective_density_of_conduction_states_at_300_K_per_cm3": 1.2e+20, "conduction_bottom_at": "near k = (0.3, 0.3, 0.01)", "distance_to_the_next_conduction_band_eV": 0.55, "hole_mass_mₑ": 0.5, "hole_masses_by_direction_mₑ": {"in the ab plane": 0.36, "along c": 2.2}, "hole_density_of_states_mass_mₑ": 1.2, "effective_density_of_valence_states_at_300_K_per_cm3": 3.2e+19, "valence_top_at": "zone-boundary point k = (0, 0, 1.5)", "distance_to_the_next_valence_band_eV": 0.0}, "ground_state": {"method": "r²SCAN", "program": "our DFT code", "energy_above_hull_meV_per_atom": 0, "magnetic_order_without_4f_moments": "none"}, "notes_on_the_results": {"notes": ["Two bands meet at the valence top, to within 5 meV.", "HSE06 puts the conduction bottom at Γ, so the electrons' masses may differ from these."]}, "run_times": {"this_property": ["Our DFT code, r²SCAN single point with band energies, 4 runs (8 atoms, 100 k-points): from 7 s (bands at 1 k-point) to 21 s (bands at 165 k-points) on 4 vCPUs (Intel Xeon), summing to 61 s.", "Our DFT code, r²SCAN single point with band energies, 3 runs (8 atoms, 100 k-points): from 5 s to 11 s (both of those: bands at 320 k-points) on 16 vCPUs, summing to 27 s.", "BoltzTraP2, band interpolation and Boltzmann transport (8 atoms, 5 bands, 599 irreducible k-points): 42 s on 4 vCPUs (AMD EPYC).", "Together these used 14 vCPU-minutes."]}}